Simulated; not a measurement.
{"series": "MoOCl4* + Si* → MoOCl3* + SiCl*, on the clean faces of conductors", "what_changes": "the face", "about": "These values are gathered from the members' own records, and the series may have further members that aren't given here. A pair of members is compared in the methods that have both. The methods disagree on it if two put it in opposite orders, each by more than any stated margin, and it's otherwise too close to tell if one is within that margin. Signs are counted likewise. A percentage is null where the mean size is within the margin. Agreement between methods doesn't show that they're right.", "quantities": [{"quantity": "the reaction's energy, in eV", "methods_and_checks": ["Plane-wave PAW DFT. rev-vdW-DF2 made the structures and vibrations, from starts that learned potentials proposed, and r²SCAN+rVV10, optB88-vdW and RPBE are single points on those structures. optB88-vdW is close kin to rev-vdW-DF2, so their agreement shows little, and RPBE has no dispersion, so it binds large fragments too weakly. A star marks what is adsorbed. Each fragment is alone in its cell on a clean face, where a film that grows is crowded and rough. Energies are electronic, with no zero-point energy unless they say so. Against 9 binding energies of H, O and small molecules on Ru, Rh and Ir, derived from measurements, the mean absolute error was 0.33 eV (29% of the mean size) in rev-vdW-DF2, 0.49 (43%) in r²SCAN+rVV10, 0.33 (29%) in optB88-vdW and 0.29 (25%) in RPBE. In rev-vdW-DF2, all of them were too strong. RPBE's error is mostly that of NH₃ and two alkanes, which it binds too weakly or not at all. In rev-vdW-DF2, 7 differences between them of over 0.2 eV (0.61 on average) were 25% off, and 100% had the right sign. So rev-vdW-DF2 missed our pass mark (0.2 eV and 25%, with differences under 50% off and 85% right in sign). Trends between faces are barely tested. No measured case had a halogen, a precursor or a large ligand, or was on Mo or a compound. In all 26 whole reactions that were checked against tabulated enthalpies (of metal halides, carbonyls and RuO₄), all four methods put the way from the gaseous precursor to the film too far uphill, by a mean 1.6 to 1.9 eV a molecule (47% to 57% of the mean size). Their spread doesn't show this error, and how it's shared among the steps is unknown."], "members": [{"member": "Mo(110)", "rev-vdW-DF2": -0.2, "r²SCAN+rVV10": -0.2, "optB88-vdW": -0.22, "RPBE": -0.4}, {"member": "Mo(321)", "rev-vdW-DF2": -0.23, "r²SCAN+rVV10": -0.26, "optB88-vdW": -0.24, "RPBE": -0.49}, {"member": "Mo₃Si(110)", "rev-vdW-DF2": -0.31, "r²SCAN+rVV10": -0.37, "optB88-vdW": -0.32, "RPBE": -0.32}, {"member": "Mo₅Si₃(110)", "note": "MoOCl3* is 0.71 eV higher in rev-vdW-DF2 in the lowest pose found with no bond past the usual limit.", "rev-vdW-DF2": -1.05, "r²SCAN+rVV10": -1.08, "optB88-vdW": -1.13, "RPBE": -1.23}, {"member": "hexagonal MoSi₂(10-11)", "rev-vdW-DF2": -0.64, "r²SCAN+rVV10": -0.36, "optB88-vdW": -0.67, "RPBE": -0.74}, {"member": "tetragonal MoSi₂(110)", "rev-vdW-DF2": -0.33, "r²SCAN+rVV10": -0.43, "optB88-vdW": -0.31, "RPBE": -0.52}, {"member": "tetragonal MoSi₂(112)", "note": "MoOCl4* moves distant atoms of the slab by up to 0.46 Å, so its energy may include a change of the face itself. SiCl* moves distant atoms of the slab by up to 0.44 Å, so its energy may include a change of the face itself.", "rev-vdW-DF2": -0.77, "r²SCAN+rVV10": -0.94, "optB88-vdW": -0.66, "RPBE": -0.47}], "agreement": {"margin": 0.05, "all methods but RPBE": {"on_each_member's_sign": {"agree": 7, "disagree": 0}, "on_each_pair's_order": {"agree": 16, "disagree": 1, "too_close_to_tell": 4}}, "all methods": {"on_each_member's_sign": {"agree": 7, "disagree": 0}, "on_each_pair's_order": {"agree": 11, "disagree": 4, "too_close_to_tell": 6}}, "r²SCAN+rVV10 against rev-vdW-DF2": {"on_each_member's_sign": {"agree": 7, "disagree": 0}, "on_each_pair's_order": {"agree": 17, "disagree": 1, "too_close_to_tell": 3}, "mean_difference": -0.0157, "mean_absolute_difference_as_percent_of_the_mean_size": 19.0, "mean_absolute_difference_in_changes_between_members_as_percent_of_their_mean_size": 39.9}, "optB88-vdW against rev-vdW-DF2": {"on_each_member's_sign": {"agree": 7, "disagree": 0}, "on_each_pair's_order": {"agree": 18, "disagree": 0, "too_close_to_tell": 3}, "mean_difference": -0.00286, "mean_absolute_difference_as_percent_of_the_mean_size": 7.9, "mean_absolute_difference_in_changes_between_members_as_percent_of_their_mean_size": 17.2}, "RPBE against rev-vdW-DF2": {"on_each_member's_sign": {"agree": 7, "disagree": 0}, "on_each_pair's_order": {"agree": 13, "disagree": 3, "too_close_to_tell": 5}, "mean_difference": -0.0914, "mean_absolute_difference_as_percent_of_the_mean_size": 35.1, "mean_absolute_difference_in_changes_between_members_as_percent_of_their_mean_size": 54.3}}}, {"quantity": "the barrier, as the rise from the reactants to the highest of them, the top and the products, in eV", "methods_and_checks": ["Plane-wave PAW DFT. rev-vdW-DF2 made the structures and vibrations, from starts that learned potentials proposed, and r²SCAN+rVV10, optB88-vdW and RPBE are single points on those structures. optB88-vdW is close kin to rev-vdW-DF2, so their agreement shows little, and RPBE has no dispersion, so it binds large fragments too weakly. A star marks what is adsorbed. Each fragment is alone in its cell on a clean face, where a film that grows is crowded and rough. Energies are electronic, with no zero-point energy unless they say so. Against 15 barriers of small molecules on Ru, Rh, Ir and NiAl, derived from measurements (three are those of functionals that match molecular beams, one of them RPBE), the mean absolute error was 0.41 eV (46% of the mean size) in rev-vdW-DF2, 0.50 (55%) in r²SCAN+rVV10, 0.35 (39%) in optB88-vdW and 0.16 (18%) in RPBE. On average rev-vdW-DF2 put the 7 from the gas 0.56 eV (77%) too low, the 5 splittings on the surface 0.29 eV (31%) too low and the 3 recombinations 0.28 eV (22%) too high. In rev-vdW-DF2, 29 differences between them of over 0.2 eV (0.87 on average) were 58% off, and 86% had the right sign. So rev-vdW-DF2 missed our pass mark (0.2 eV and 25%, with differences under 50% off and 85% right in sign). RPBE met it. Trends between faces are barely tested. No measured case had a halogen, a precursor or a large ligand, or was on Mo or a silicide. In all 26 whole reactions that were checked against tabulated enthalpies (of metal halides, carbonyls and RuO₄), all four methods put the way from the gaseous precursor to the film too far uphill, by a mean 1.6 to 1.9 eV a molecule (47% to 57% of the mean size). Their spread doesn't show this error, and how it's shared among the steps is unknown."], "members": [{"member": "Mo(321)", "note": "On the lowest proposed path DFT couldn't converge this step's saddle, so the barrier is only an estimate, which may be too high or too low. Further bonds part past its top. ", "rev-vdW-DF2": 0.24, "r²SCAN+rVV10": 0.3, "optB88-vdW": 0.28, "RPBE": 0.39}, {"member": "Mo₃Si(110)", "rev-vdW-DF2": 0.64, "r²SCAN+rVV10": 0.73, "optB88-vdW": 0.67, "RPBE": 0.49}, {"member": "Mo₅Si₃(110)", "note": "MoOCl3* is 0.71 eV higher in rev-vdW-DF2 in the lowest pose found with no bond past the usual limit.", "rev-vdW-DF2": 1.01, "r²SCAN+rVV10": 1.09, "optB88-vdW": 0.88, "RPBE": 0.75}, {"member": "hexagonal MoSi₂(10-11)", "rev-vdW-DF2": 0.71, "r²SCAN+rVV10": 1.05, "optB88-vdW": 0.68, "RPBE": 0.65}, {"member": "tetragonal MoSi₂(110)", "rev-vdW-DF2": 0.86, "r²SCAN+rVV10": 0.88, "optB88-vdW": 0.84, "RPBE": 1.03}, {"member": "tetragonal MoSi₂(112)", "note": "MoOCl4* moves distant atoms of the slab by up to 0.46 Å, so its energy may include a change of the face itself. SiCl* moves distant atoms of the slab by up to 0.44 Å, so its energy may include a change of the face itself.", "rev-vdW-DF2": 0.66, "r²SCAN+rVV10": 0.71, "optB88-vdW": 0.62, "RPBE": 0.8}], "agreement": {"margin": 0.05, "all methods but RPBE": {"on_each_member's_sign": {"agree": 6, "disagree": 0}, "on_each_pair's_order": {"agree": 9, "disagree": 1, "too_close_to_tell": 5}}, "all methods": {"on_each_member's_sign": {"agree": 6, "disagree": 0}, "on_each_pair's_order": {"agree": 8, "disagree": 3, "too_close_to_tell": 4}}, "r²SCAN+rVV10 against rev-vdW-DF2": {"on_each_member's_sign": {"agree": 6, "disagree": 0}, "on_each_pair's_order": {"agree": 11, "disagree": 1, "too_close_to_tell": 3}, "mean_difference": 0.107, "mean_absolute_difference_as_percent_of_the_mean_size": 15.5, "mean_absolute_difference_in_changes_between_members_as_percent_of_their_mean_size": 38.2}, "optB88-vdW against rev-vdW-DF2": {"on_each_member's_sign": {"agree": 6, "disagree": 0}, "on_each_pair's_order": {"agree": 11, "disagree": 0, "too_close_to_tell": 4}, "mean_difference": -0.025, "mean_absolute_difference_as_percent_of_the_mean_size": 7.0, "mean_absolute_difference_in_changes_between_members_as_percent_of_their_mean_size": 23.5}, "RPBE against rev-vdW-DF2": {"on_each_member's_sign": {"agree": 6, "disagree": 0}, "on_each_pair's_order": {"agree": 11, "disagree": 1, "too_close_to_tell": 3}, "mean_difference": -0.00167, "mean_absolute_difference_as_percent_of_the_mean_size": 22.6, "mean_absolute_difference_in_changes_between_members_as_percent_of_their_mean_size": 71.3}}}]}